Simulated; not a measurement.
{"formula": "C16H12Cl2OS", "space_group": "P2_1", "property": "orbital make-up of the electronic states", "method": {"name": "r²SCAN+rVV10, with Löwdin's projections of the states", "program": "our DFT code", "known_error": "In our tests on 61 crystals, our DFT code and VASP agreed within 0.05 eV on a centre and 1 point on a share nine times in ten, but another choice of orbitals often changes a share by 10 to 60% of itself, and typically moves a centre by 0.1 eV, or by 0.3 for an early metal's d and 0.7 for a metal's p."}, "notes": ["Our DFT code projects the states on free atoms' orbitals, made orthogonal by Löwdin's method, and our own script averages over energy, so counts and shares are approximate.", "A shell's centre is the mean energy of the middle 80% of its filled states, over all its element's atoms, and its marks are the means around their 10% and 90% points. Its count includes its share of the bonds, so a formally empty shell has one too.", "Energies are from the valence-band top, and states are counted down to −12 eV. A shell may have gaps between its marks, so its centre is a mean and needn't be a level. Weight in a distant band can pull a mark far out, and the centre too.", "The shares of the highest filled and the lowest empty state are means over any states that are degenerate with them. Those within 0.3 eV can differ, since a flatter band nearby can outweigh that state.", "The rest of the states lies in shells that aren't named, such as most elements' outer s, or in no orbital, as between the atoms."], "caution": "Some of these results are doubtful; see the notes after them.", "values": {"filled_shells": {"C 2p": {"electrons_per_atom": 2.8, "centre_eV": -5.68, "lower_mark_eV": -10.0, "upper_mark_eV": -2.0}, "H 1s": {"electrons_per_atom": 0.7, "centre_eV": -6.51, "lower_mark_eV": -10.5, "upper_mark_eV": -3.9}, "O 2p": {"electrons_per_atom": 4.6, "centre_eV": -3.89, "lower_mark_eV": -7.4, "upper_mark_eV": -1.4}, "S 3p": {"electrons_per_atom": 3.8, "centre_eV": -3.24, "lower_mark_eV": -6.9, "upper_mark_eV": -0.4}, "Cl 3p": {"electrons_per_atom": 5.0, "centre_eV": -4.44, "lower_mark_eV": -7.7, "upper_mark_eV": -2.6}}, "shares_within_0.3_eV_of_the_valence_band_top_percent": {"C 2p": 49, "S 3p": 42, "O 2p": 5, "H 1s": 3, "Cl 3p": 1, "the rest": 1}, "shares_within_0.3_eV_of_the_conduction_band_bottom_percent": {"C 2p": 76, "O 2p": 15, "S 3p": 4, "Cl 3p": 2, "H 1s": 1, "the rest": 4}, "shares_of_the_highest_filled_state_percent": {"C 2p": 48, "S 3p": 43, "O 2p": 5, "H 1s": 3, "the rest": 1}, "shares_of_the_lowest_empty_state_percent": {"C 2p": 74, "O 2p": 16, "S 3p": 3, "Cl 3p": 2, "H 1s": 1, "the rest": 5}}, "structure": {"cell": {"a": 12.859, "b": 3.798, "c": 13.993, "beta": 97.34}, "sites": [["C", "2a", 0.0055, 0, 0.2979], ["C", "2a", 0.0468, 0.0316, 0.3937], ["C", "2a", 0.0648, 0.8349, 0.2337], ["C", "2a", 0.1117, 0.4099, 0.9015], ["C", "2a", 0.1461, 0.8991, 0.4296], ["C", "2a", 0.1655, 0.7065, 0.268], ["C", "2a", 0.1815, 0.9323, 0.5308], ["C", "2a", 0.2051, 0.7363, 0.3637], ["C", "2a", 0.2678, 0.7879, 0.5815], ["C", "2a", 0.2886, 0.8454, 0.6849], ["C", "2a", 0.3845, 0.5797, 0.8306], ["C", "2a", 0.39, 0.7213, 0.7392], ["C", "2a", 0.4203, 0.1439, 0.2321], ["C", "2a", 0.4303, 0.001, 0.1425], ["C", "2a", 0.4723, 0.4648, 0.8895], ["C", "2a", 0.4894, 0.7502, 0.7095], ["H", "2a", 0.0011, 0.1623, 0.4432], ["H", "2a", 0.0716, 0.6065, 0.7259], ["H", "2a", 0.1177, 0.6933, 0.8912], ["H", "2a", 0.1323, 0.0903, 0.5721], ["H", "2a", 0.1426, 0.3422, 0.9754], ["H", "2a", 0.1542, 0.2673, 0.8511], ["H", "2a", 0.2109, 0.578, 0.2178], ["H", "2a", 0.2824, 0.6322, 0.3883], ["H", "2a", 0.3217, 0.6253, 0.5475], ["H", "2a", 0.308, 0.5594, 0.8544], ["H", "2a", 0.3441, 0.1716, 0.2564], ["H", "2a", 0.4655, 0.3503, 0.9592], ["O", "2a", 0.2244, -0.0174, 0.7317], ["S", "2a", 0.0231, 0.7727, 0.1116], ["Cl", "2a", 0.3183, 0.8725, 0.0681], ["Cl", "2a", 0.493, 0.4422, 0.4]], "relaxed_in": "r²SCAN+rVV10", "starting_structure": "a measured one from the Crystallography Open Database"}, "ground_state": {"method": "r²SCAN+rVV10", "program": "our DFT code", "energy_above_hull_meV_per_atom": 204, "magnetic_order": "none"}, "notes_on_the_results": {"notes": ["What a shell has below the lowest energy that is counted, as in the 2s bands of N, O and F, is left out, so its count can be short. That limit may run through a band here, so the marks and centres of C 2p and H 1s may depend on it.", "The remaining notes are on the crystal's structure and ground state.", "In our tests on crystals of molecules, so narrow a gap in r²SCAN+rVV10 was typically 25 to 40% narrower than HSE06's, which may itself be too narrow."]}, "run_times": {"this_property": ["Our DFT code, r²SCAN+rVV10 single point with density of states (64 atoms, 63 k-points, 300-point k-mesh for the density of states): 5.2 min on 16 vCPUs (Intel Xeon)."]}}